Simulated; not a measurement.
{"formula": "Y5IrAu2", "space_group": "Pbam", "property": "Mössbauer parameters", "of": {"nucleus": "193Ir"}, "method": {"name": "r²SCAN", "program": "dft", "known_error": "These runs use's own PAW data, which differ from the ground state's."}, "notes": ["Spin–orbit coupling is left out, which can move the gradients at and beside Ir and Au. In our tests it moved some heavy elements' by next to nothing, and Bi's in Bi₂Se₃ by over half."], "caution": "The crystal's structure or ground state is in some doubt; see the notes after the results.", "structure": {"cell": {"a": 7.33, "b": 11.695, "c": 4.72}, "sites": [["Y", "2a", 0, 0, 0], ["Y", "4g", 0.1544, 0.2955, 0], ["Y", "4h", 0.1798, 0.5863, 0.5], ["Ir", "2c", 0, 0.5, 0], ["Au", "4h", 0.0645, 0.8374, 0.5]], "relaxed_in": "r²SCAN", "starting_structure": "a calculated one from the Alexandria database"}, "values": {"sites": {"Ir": {"isomer_shift_mm_per_s": 2.86, "quadrupole_splitting_mm_per_s": 7.32, "Vzz_1e21_V_per_m2": 45.6, "asymmetry": 0.5, "Vzz_axis": "towards a neighbouring Y"}}}, "ground_state": {"method": "r²SCAN", "program": "dft", "energy_above_hull_meV_per_atom": 13, "magnetic_order": "none"}, "notes_on_the_results": {"notes": ["The parameters are for atoms at rest. Velocities are for the γ ray of 73 keV. The splitting has the sign of eQVzz, for the ground level's tabulated quadrupole moment Q of +751 mb (Stone, IAEA, INDC(NDS)-0833, 2021).", "By Löwdin's projections in the DFT code, Ir's d orbitals hold 8.13 electrons, and dxy + dx²−y² − (dxz + dyz)/2 − dz² is +0.05, with z along the axis of Vzz. These counts move charge from anions to cations, so they compare only between sites with like neighbours, and to about 0.03 electron. A positive imbalance makes Vzz more positive, but uneven p orbitals, which aren't counted, often outweigh it.", "The isomer shift is against Ir metal, from the density at the nucleus by a straight line that is fitted to the measured shifts of 7 sites. So few sites make the known error itself unsure, and five of them are complex ions, which we calculated in salts of our own choice.", "The remaining notes are on the crystal's structure and ground state.", "Another structure of this formula, one built by analogy with a form of Ce₅IrGe₂, in space group Pnma, lies 13 meV per atom below the crystal."]}, "run_times": {"this_property": ["r²SCAN single point with electric field gradients (16 atoms, 462 k-points): 80 s on 4 vCPUs (Intel Xeon).", "r²SCAN single point with electric field gradients on a coarser k-mesh as a check (16 atoms, 210 k-points): 1.8 min on 4 vCPUs (Intel Xeon).", "r²SCAN single point (16 atoms, 210 k-points): 34 s on 16 vCPUs (Intel Xeon).", "Together these used 21 vCPU-minutes."]}}